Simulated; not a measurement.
{"formula": "LuCoC2", "space_group": "Amm2", "property": "sound speeds, the Debye temperature, and rough estimates of the thermal conductivity", "method": {"name": "Christoffel's equation for sound, starting from the crystal as relaxed in rVV10", "program": "VASP 6.6.1", "run_in": "rVV10", "by_quantity": ["Debye temperature, longitudinal speed of sound, transverse speed of sound: rVV10, from the elastic constants"], "in_general": "The elastic constants, from strained cells in the ground state's own method, give the speeds and the Debye temperature. Cahill's model gives the conductivity of a glass, and Slack's formula a rough one for the crystal, with no scattering calculated and the anharmonicity guessed from Poisson's ratio. In our test on 51 measured crystals, with r²SCAN's elastic constants, Slack's was typically off by a factor of 2.6, either way. The ground state's own program gives the stresses. Our own scripts fit the elastic constants to them, and apply the published formulas."}, "values": {"longitudinal_sound_speed_of_a_polycrystal_in_km/s": 5.7, "shear_sound_speed_of_a_polycrystal_in_km/s": 3.22, "Debye_mean_of_the_sound_speeds_in_km/s": 3.55, "highest_sound_speed_in_any_direction_in_km/s": 6.7, "lowest_sound_speed_in_any_direction_in_km/s": 2.97, "acoustic_impedance_of_a_polycrystal_in_MRayl": 52.2, "Debye_temperature_from_the_elastic_constants_in_K": 465, "least_lattice_thermal_conductivity_at_300_K_by_Cahill's_model_in_W/(m_K)": 1.13, "lattice_thermal_conductivity_at_300_K_by_Slack's_formula_in_W/(m_K)": null}, "structure": {"cell": {"a": 3.466, "b": 4.492, "c": 6.003}, "sites": [["Lu", "2a", 0, 0, 0], ["Co", "2b", 0.5, 0, 0.3807], ["C", "4e", 0.5, 0.1531, 0.6918]], "relaxed_in": "rVV10", "starting_structure": "a calculated one from the Materials Project"}, "notes_on_the_results": {"notes": ["Sound, from the elastic constants by VASP's rVV10: in a polycrystal 5.70 km/s lengthwise and 3.22 in shear, from a bulk modulus of 170 GPa, a shear modulus of 95.1 GPa and a density of 9.17 g/cm³. Its acoustic impedance is 52.2 MRayl.", "The three waves' speeds in km/s are 4.84, 2.97 and 2.97 along a; 6.63, 3.74 and 2.97 along b; 5.97, 3.74 and 2.97 along c. Over all directions they range from 2.97 to 6.70.", "Debye temperature: 465 K, from a mean speed of 3.55 km/s, which is over the single crystal's directions and weights the slowest waves most.", "Cahill's model gives 1.13 W/(m K) at 300 K for the conductivity that its lattice would have as a glass, which is roughly the least that it could have.", "In rVV10 it is a metal, whose electrons carry and scatter heat, so Slack's estimate is left out."]}, "run_times": {"this_calculation": ["The learned potential PET-OMat, finite-difference Hessian to precondition DFT's relaxation, 6 runs (4 atoms): 8 to 12 s each on 4 vCPUs (Intel Xeon), summing to 56 s.", "VASP, rVV10 relaxation in a fixed cell for the elastic constants, 6 runs (4 atoms, 8,400 k-points): from 54 min (2 steps) to 65 min (3 steps) on 16 vCPUs, summing to 6.1 h.", "Together these used 97 vCPU-hours."]}}